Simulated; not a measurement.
{"formula": "Ti3Au4Al2", "space_group": "P-3m1", "property": "electric field gradients and quadrupole couplings", "method": {"name": "r²SCAN", "program": "dft", "known_error": "These runs use the DFT code's usual PAW data, as the ground state did."}, "notes": ["The gradients are for atoms at rest. Vzz is the tensor's principal value of largest size. A coupling is the size of eQVzz/h, for the isotope's tabulated quadrupole moment Q (Stone, IAEA, INDC(NDS)-0833, 2021). A site's number counts its element's sites in the structure's order.", "Spin–orbit coupling is left out, which can move the gradients at and beside Au. In our tests it moved some heavy elements' by next to nothing, and Bi's in Bi₂Se₃ by over half.", "The gradients are those of the magnetic state, whose order, uneven filling of the orbitals or slight distortion can give a site a gradient or an asymmetry that the structure's symmetry forbids. Where it makes a site's atoms differ, the largest is given. An NQR line leaves out the hyperfine field of that order, which would split it.", "The remaining notes are on the crystal's structure and ground state.", "r²SCAN can give a metal moments that are too large, or that the real one lacks, and can choose the wrong order."], "caution": "Some of these results are doubtful; see the notes after them.", "values": {"sites": {"Ti1": {"Vzz_1e21_V_per_m2": 0.64, "asymmetry": 0.0, "isotope": "49Ti", "quadrupole_coupling_size_MHz": 3.84, "highest_NQR_line_MHz": 0.824}, "Ti2": {"Vzz_1e21_V_per_m2": 1.01, "asymmetry": 0.0, "isotope": "49Ti", "quadrupole_coupling_size_MHz": 6.03, "highest_NQR_line_MHz": 1.29}, "Au1": {"Vzz_1e21_V_per_m2": 0.7, "asymmetry": 0.0, "Vzz_axis": "along c (along its bonds to Au and Ti)", "isotope": "197Au", "quadrupole_coupling_size_MHz": 9.2, "highest_NQR_line_MHz": 4.6}, "Au2": {"Vzz_1e21_V_per_m2": -3.39, "asymmetry": 0.0, "Vzz_axis": "along c (along its bonds to Al and Ti)", "isotope": "197Au", "quadrupole_coupling_size_MHz": 44.9, "highest_NQR_line_MHz": 22.5}, "Al": {"Vzz_1e21_V_per_m2": -0.85, "asymmetry": 0.0, "isotope": "27Al", "quadrupole_coupling_size_MHz": 3.0, "highest_NQR_line_MHz": 0.901}}}, "structure": {"cell": {"a": 4.523, "c": 8.435}, "sites": [["Ti", "1a", 0, 0, 0], ["Ti", "2d", "1/3", "2/3", 0.4309], ["Au", "2c", 0, 0, 0.3325], ["Au", "2d", "1/3", "2/3", 0.0963], ["Al", "2d", "1/3", "2/3", 0.7697]], "relaxed_in": "r²SCAN", "starting_structure": "a calculated one from the Alexandria database"}, "ground_state": {"method": "r²SCAN", "program": "dft", "energy_above_hull_meV_per_atom": 85, "magnetic_order": "ferromagnetic"}, "notes_on_the_results": {"notes": ["At Au1, a coarser mesh of k-points changes the gradient by 6%.", "By Löwdin's projections in the DFT code, Au1's d orbitals hold 9.57 electrons, and dxy + dx²−y² − (dxz + dyz)/2 − dz² is −0.02, with z along the axis of Vzz; Au2's d orbitals hold 9.59 electrons, and dxy + dx²−y² − (dxz + dyz)/2 − dz² is −0.01, with z along the axis of Vzz. These counts move charge from anions to cations, so they compare only between sites with like neighbours, and to about 0.03 electron. A positive imbalance makes Vzz more positive, but uneven p orbitals, which aren't counted, often outweigh it.", "The gradient at Au1 and Au2 is less sure than the known error says. Those of linear gold(I) were 11 to 38% too small, and those of square-planar gold(III) up to 1.9 mm/s off, most of all where the measured one is near zero.", "At Ti1, Ti2 and Al, a coarser mesh of k-points may change the gradient by up to a quarter, or by 0.04 × 10²¹ V/m² where it is small."]}, "run_times": {"this_property": ["r²SCAN single point with electric field gradients (9 atoms, 3,087 k-points, spin-polarised): 86 s on 16 vCPUs (Intel Xeon).", "r²SCAN single point with electric field gradients on a coarser k-mesh as a check (9 atoms, 1,536 k-points, spin-polarised): 4.4 min on 4 vCPUs (Intel Xeon).", "r²SCAN single point (9 atoms, 726 k-points, spin-polarised): 17 s on 16 vCPUs (AMD EPYC).", "Together these used 45 vCPU-minutes."]}}